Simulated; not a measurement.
{"formula": "TiNbSnC", "space_group": "P-3m1", "property": "Bader charges", "method": {"name": "r²SCAN, with Bader's analysis of the density", "program": "our DFT code", "known_error": "In our tests on over 100 crystals, our DFT code's and VASP's mean charges of an element differed by 0.01 e in the median, and by about 0.3 e at most, in perchlorates, where our DFT code's match a calculation with all the electrons."}, "notes": ["Sites are numbered by element in the order of the structure's list, and are given only where an element's atoms differ by 0.05 e or more.", "A Bader charge is not an oxidation state: in a salt it's usually smaller, and in an alloy it also counts how the atoms share the space.", "Our own script averages the atoms' charges, and gives any maximum of the density on a bond between two like atoms of a non-metal or metalloid to those atoms.", "Electrons between the atoms, as in an electride, count as an atom's unless the density has a maximum there.", "The values leave out spin–orbit coupling."], "structure": {"cell": {"a": 3.21, "c": 13.802}, "sites": [["Ti", "2d", "1/3", "2/3", 0.0796], ["Nb", "2d", "1/3", "2/3", 0.4153], ["Sn", "2d", "1/3", "2/3", 0.7539], ["C", "1a", 0, 0, 0], ["C", "1b", 0, 0, 0.5]], "relaxed_in": "r²SCAN", "starting_structure": "a calculated one from the Open Quantum Materials Database"}, "values": {"mean_charges_e": {"Ti": 1.5, "Nb": 1.27, "Sn": -0.77, "C": -2.0}, "charges_of_unlike_sites_e": {"C1": -2.12, "C2": -1.87}, "mean_basin_volumes_Å3": {"Ti": 10.0, "Nb": 13.8, "Sn": 25.0, "C": 12.8}}, "ground_state": {"method": "r²SCAN", "program": "our DFT code", "energy_above_hull_meV_per_atom": 6, "magnetic_order": "none"}, "run_times": {"this_property": ["Our DFT code, r²SCAN single point with Bader charges (8 atoms, 900 k-points): 38 s on 4 vCPUs (Intel Xeon)."]}}